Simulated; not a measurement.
{"formula": "Hf2AsSe2", "space_group": "R-3m", "property": "electric field gradients and quadrupole couplings", "method": {"name": "r²SCAN+rVV10", "program": "dft", "known_error": "In our tests on 74 crystals, 83 quadrupole couplings of various elements lay typically 10% from the measured ones, and within 25% four times in five, though small ones can be far off."}, "notes": ["The gradients are for atoms at rest. Vzz is the tensor's principal value of largest size. A coupling is the size of eQVzz/h, for the isotope's tabulated quadrupole moment Q (Stone, IAEA, INDC(NDS)-0833, 2021).", "Spin–orbit coupling is left out, which can move the gradients at and beside Hf. In our tests it moved some heavy elements' by next to nothing, and Bi's in Bi₂Se₃ by over half."], "caution": "Some of these results are doubtful; see the notes after them.", "structure": {"cell": {"a": 3.758, "c": 27.956}, "sites": [["Hf", "6c", 0, 0, 0.3901], ["As", "3a", 0, 0, 0], ["Se", "6c", 0, 0, 0.2211]], "relaxed_in": "r²SCAN+rVV10", "starting_structure": "a calculated one from the Alexandria database"}, "values": {"sites": {"Hf": {"Vzz_1e21_V_per_m2": -2.38, "asymmetry": 0.0, "isotope": "177Hf", "quadrupole_coupling_size_MHz": 194, "highest_NQR_line_MHz": 41.5}, "As": {"Vzz_1e21_V_per_m2": -2.27, "asymmetry": 0.0, "Vzz_axis": "along c", "isotope": "75As", "quadrupole_coupling_size_MHz": 17.0, "highest_NQR_line_MHz": 8.52}, "Se": {"Vzz_1e21_V_per_m2": 0.38, "asymmetry": 0.0}}}, "ground_state": {"method": "r²SCAN+rVV10", "program": "dft", "energy_above_hull_meV_per_atom": 25, "magnetic_order": "none"}, "notes_on_the_results": {"notes": ["By Löwdin's projections, As's p orbital along the axis of Vzz holds 1.34 electrons, and the two across it 1.32 each on average. These counts move charge from anions to cations, so they compare only between sites with like neighbours, and to about 0.03 electron. In our tests an imbalance of under 0.2 electron followed the gradient poorly.", "At Hf and Se, a coarser mesh of k-points may change the gradient by up to a quarter, or by 0.04 × 10²¹ V/m² where it is small."]}, "run_times": {"this_property": ["r²SCAN+rVV10 single point with electric field gradients, 2 runs (5 atoms): 10 s (2,000 k-points) and 17 s (4,624 k-points) on 16 vCPUs.", "r²SCAN+rVV10 single point (5 atoms, 784 k-points): 20 s on 4 vCPUs (AMD EPYC).", "Together these used 8.5 vCPU-minutes."]}}